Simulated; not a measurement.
{"material": "amorphous Si₀.₉Ta₀.₁O₁.₇₆N₀.₂ on 4H-SiC", "family": "amorphous insulators on GaN and silicon carbide", "design": {"channel": "4H-SiC", "host": "Si", "guest": "Ta", "share": 0.1, "nitrogen": 0.1}, "what": "one cell of amorphous Si₀.₉Ta₀.₁O₁.₇₆N₀.₂", "formula": "Ta4N8O68Si35", "method": "Quenched from the melt with the learned potential PET-MAD, which also gave the vibrations, and relaxed with its cell in r²SCAN (our DFT code). The gap with vibrations is from one snapshot, so its difference from the gap at rest is noisy. A gap is at Γ. It passes over one filled level for every 20 anions, and up to as many empty ones that are spread over fewer than ten atoms. The optical permittivity is from r²SCAN in VASP.", "check_against_measurements": {"summary": "Barriers for holes were compared with 18 photoemission values from three groups, mostly of simple oxides on GaN. A change of insulator within one group's values was 0.63 eV off, against 1.03 eV for predicting no change, but among the metal oxides alone it was hardly better than predicting no change. Barriers for electrons failed the same check (1.6 eV off, no better than no change), and oxynitrides, the interface's own dipole and the other properties are unchecked.", "properties": {"barrier for holes": {"bar": "missed, with an error in a change of 0.63 eV, where 0.5 was allowed and predicting no change gives 1.03", "least_change_taken_as_resolved": "0.65 eV"}}, "failed": {"barrier for electrons": "an error in a change of 1.63 eV, against a bar of 0.50 and 1.60 for predicting no change"}}, "known_limit": "Against 12 measured cases on GaN and SiC, ten of this method's conduction edges were within about 0.8 eV, as often high as low. MgO's was about 3 eV too low, and that of an oxide of Al and Ti 1.5 eV too high. So a change in the barrier for electrons between insulators was no better than predicting none.", "caveats": ["By our own rule, a cell is partly crystallised if its cations' strongest Bragg peak is over half a perfect crystal's. Glassy ones have 0.15 to 0.4 of it, and some lie between.", "The hybrid's gaps of these glasses can miss those of real films by about 2 eV either way. Silica's is 9.9 eV against a measured 8.9 (Afanas'ev and Stesmans, 2000), and MgO's barriers on GaN are 2.3 eV for holes and 0.1 for electrons, against a measured 1.2 and 2.8 (Supardan and colleagues, 2019)."], "quench_ps": 13.8, "partly_crystallised": false, "density_g_cm3": 2.881, "optical_permittivity_zz": 2.432, "gap_ev": {"r2scan": 5.075, "hse06": 6.1, "dielectric_dependent_pbe0": 8.372, "dielectric_dependent_pbe0_with_vibrations": 8.151}, "cations": {"Si": {"anions_around": 4.029, "median_bond_angstrom": 1.63}, "Ta": {"anions_around": 4.75, "median_bond_angstrom": 1.927}}, "largest_force_left_ev_angstrom": 0.024, "structure_from_learned_potential": {"lattice_angstrom": [[11.888, 0.0, 0.0], [0.0, 11.888, 0.0], [0.0, 0.0, 11.888]], "sites_fractional": [["N", 0.8411, 0.2632, 0.5806], ["Si", 0.152, 0.8962, 0.1151], ["Ta", 0.0563, 0.2431, 0.0871], ["O", 0.058, 0.12, 0.9879], ["O", 0.8724, 0.3298, 0.8072], ["N", 0.628, 0.336, 0.5157], ["O", 0.7082, 0.7317, 0.3613], ["Si", 0.9143, 0.186, 0.3079], ["O", 0.1331, 0.4727, 0.2631], ["O", 0.2565, 0.9471, 0.1864], ["N", 0.6985, 0.8364, 0.6606], ["O", 0.1367, 0.0128, 0.5661], ["O", 0.734, 0.5718, 0.1851], ["O", 0.5242, 0.7565, 0.5792], ["O", 0.7348, 0.7226, 0.0218], ["Si", 0.6378, 0.4549, 0.603], ["O", 0.3687, 0.6233, 0.7097], ["O", 0.9703, 0.3417, 0.0052], ["O", 0.9627, 0.4456, 0.6257], ["O", 0.9217, 0.0397, 0.5141], ["Si", 0.9536, 0.9466, 0.2665], ["Si", 0.0137, 0.5505, 0.5548], ["Si", 0.3979, 0.4585, 0.2594], ["O", 0.3985, 0.3038, 0.5427], ["Si", 0.9001, 0.1363, 0.6097], ["O", 0.4975, 0.1679, 0.6429], ["Si", 0.448, 0.2407, 0.8975], ["Si", 0.6401, 0.702, 0.6318], ["Si", 0.1922, 0.4663, 0.1406], ["O", 0.1408, 0.759, 0.1412], ["O", 0.6518, 0.8514, 0.1788], ["O", 0.5446, 0.6654, 0.1136], ["O", 0.8891, 0.0639, 0.2584], ["O", 0.9476, 0.9702, 0.8562], ["O", 0.4361, 0.555, 0.8827], ["Si", 0.0541, 0.6799, 0.0738], ["O", 0.3836, 0.2651, 0.016], ["O", 0.1234, 0.5033, 0.484], ["O", 0.0127, 0.8372, 0.561], ["Si", 0.5554, 0.8808, 0.6313], ["O", 0.9431, 0.2644, 0.2009], ["Si", 0.8626, 0.3701, 0.6791], ["N", 0.0629, 0.6974, 0.9316], ["O", 0.4785, 0.1061, 0.9026], ["Si", 0.634, 0.332, 0.014], ["N", 0.4923, 0.9154, 0.7524], ["N", 0.1494, 0.9114, 0.9698], ["O", 0.8522, 0.8585, 0.2766], ["Si", 0.7637, 0.3092, 0.4658], ["Si", 0.5422, 0.0119, 0.4085], ["Si", 0.5978, 0.5487, 0.1573], ["Si", 0.3335, 0.0324, 0.2644], ["O", 0.6013, 0.6469, 0.7535], ["O", 0.3242, 0.4836, 0.3714], ["O", 0.0291, 0.1808, 0.3858], ["Si", 0.3188, 0.6154, 0.8378], ["O", 0.1481, 0.1789, 0.2057], ["Si", 0.1594, 0.1901, 0.3401], ["Si", 0.8079, 0.6181, 0.0727], ["O", 0.0439, 0.9351, 0.3686], ["O", 0.523, 0.4611, 0.6776], ["O", 0.6598, 0.9586, 0.3624], ["O", 0.5649, 0.31, 0.8974], ["N", 0.9174, 0.6175, 0.4734], ["O", 0.4351, 0.9709, 0.3326], ["Si", 0.5215, 0.239, 0.5234], ["Si", 0.0876, 0.5575, 0.9032], ["O", 0.1784, 0.3493, 0.0771], ["O", 0.929, 0.6636, 0.1227], ["O", 0.199, 0.308, 0.3936], ["O", 0.5804, 0.2422, 0.1074], ["O", 0.1135, 0.55, 0.0587], ["Ta", 0.5474, 0.9636, 0.8839], ["O", 0.7976, 0.2205, 0.3688], ["Si", 0.4449, 0.2363, 0.1358], ["O", 0.5297, 0.9716, 0.536], ["Si", 0.3741, 0.2314, 0.66], ["O", 0.5935, 0.454, 0.0625], ["O", 0.7899, 0.432, 0.4099], ["Ta", 0.8149, 0.9183, 0.7609], ["O", 0.0593, 0.6393, 0.6505], ["O", 0.9867, 0.4857, 0.8647], ["O", 0.3993, 0.1164, 0.179], ["O", 0.1494, 0.0528, 0.7959], ["O", 0.9057, 0.7854, 0.7403], ["Si", 0.1595, 0.7949, 0.8851], ["O", 0.0292, 0.9399, 0.1542], ["O", 0.2519, 0.1753, 0.6443], ["Si", 0.6169, 0.7736, 0.0742], ["O", 0.3214, 0.5072, 0.1533], ["Si", 0.0686, 0.0143, 0.9], ["O", 0.256, 0.0943, 0.3611], ["O", 0.5416, 0.1503, 0.4196], ["O", 0.5361, 0.8463, 0.9928], ["O", 0.4122, 0.3254, 0.2343], ["O", 0.8244, 0.5234, 0.9803], ["Si", 0.7169, 0.8518, 0.2981], ["Si", 0.4896, 0.5688, 0.7543], ["Si", 0.1929, 0.4434, 0.3853], ["Si", 0.1415, 0.1023, 0.6698], ["O", 0.2101, 0.5329, 0.8519], ["Si", 0.0255, 0.7681, 0.6768], ["O", 0.8186, 0.0599, 0.6916], ["N", 0.6738, 0.5875, 0.5472], ["O", 0.7449, 0.4379, 0.6837], ["O", 0.284, 0.7363, 0.8909], ["O", 0.3734, 0.2763, 0.7895], ["O", 0.7062, 0.9553, 0.8721], ["Ta", 0.7779, 0.5937, 0.4176], ["Si", 0.0305, 0.957, 0.5018], ["O", 0.5228, 0.5138, 0.2661], ["O", 0.0212, 0.168, 0.6662], ["Si", 0.8747, 0.4009, 0.928], ["O", 0.1267, 0.8194, 0.7549], ["O", 0.7645, 0.327, 0.9885]]}, "structure_after_r2scan": {"lattice_angstrom": [[11.477, 0.077, -0.139], [0.077, 12.209, -0.293], [-0.139, -0.293, 11.964]], "sites_fractional": [["N", 0.848, 0.263, 0.5778], ["Si", 0.1497, 0.9042, 0.1142], ["Ta", 0.0564, 0.2452, 0.0821], ["O", 0.0645, 0.1241, 0.9805], ["O", 0.8779, 0.3363, 0.8027], ["N", 0.627, 0.3377, 0.5146], ["O", 0.7075, 0.7262, 0.364], ["Si", 0.9071, 0.1741, 0.2997], ["O", 0.1344, 0.4737, 0.266], ["O", 0.2594, 0.961, 0.1795], ["N", 0.6913, 0.8392, 0.6492], ["O", 0.1388, 0.9941, 0.5703], ["O", 0.7362, 0.5734, 0.1788], ["O", 0.5111, 0.7567, 0.5708], ["O", 0.7295, 0.7236, 0.0272], ["Si", 0.6398, 0.4601, 0.5974], ["O", 0.367, 0.6256, 0.7123], ["O", 0.9682, 0.3512, 0.0156], ["O", 0.9756, 0.4443, 0.6242], ["O", 0.9223, 0.0421, 0.5092], ["Si", 0.9465, 0.9384, 0.2693], ["Si", 0.0153, 0.5502, 0.5571], ["Si", 0.4072, 0.459, 0.2646], ["O", 0.3957, 0.2941, 0.5513], ["Si", 0.8991, 0.1351, 0.6093], ["O", 0.5125, 0.1731, 0.6511], ["Si", 0.4412, 0.2311, 0.9007], ["Si", 0.6343, 0.7053, 0.6199], ["Si", 0.1938, 0.4682, 0.144], ["O", 0.1453, 0.7718, 0.1411], ["O", 0.6314, 0.8425, 0.19], ["O", 0.5352, 0.661, 0.1095], ["O", 0.872, 0.0496, 0.2733], ["O", 0.9482, 0.9785, 0.844], ["O", 0.4541, 0.5716, 0.8822], ["Si", 0.0594, 0.6866, 0.0761], ["O", 0.3804, 0.2585, 0.0206], ["O", 0.1313, 0.5123, 0.4873], ["O", 0.9913, 0.8406, 0.5706], ["Si", 0.5412, 0.8791, 0.6265], ["O", 0.9319, 0.2319, 0.1842], ["Si", 0.8727, 0.3725, 0.6754], ["N", 0.0655, 0.6961, 0.9349], ["O", 0.4731, 0.1004, 0.9032], ["Si", 0.6328, 0.3332, 0.0113], ["N", 0.4816, 0.9091, 0.7513], ["N", 0.1438, 0.9129, 0.9704], ["O", 0.8471, 0.8472, 0.2674], ["Si", 0.7658, 0.3092, 0.4633], ["Si", 0.5431, 0.0087, 0.4165], ["Si", 0.5949, 0.5501, 0.1527], ["Si", 0.3401, 0.0429, 0.2605], ["O", 0.6062, 0.658, 0.7433], ["O", 0.3341, 0.4814, 0.3775], ["O", 0.029, 0.1782, 0.3743], ["Si", 0.3269, 0.6229, 0.8423], ["O", 0.1586, 0.2013, 0.2024], ["Si", 0.1618, 0.2011, 0.3367], ["Si", 0.8078, 0.6213, 0.0703], ["O", 0.0383, 0.9186, 0.3726], ["O", 0.5275, 0.4674, 0.6779], ["O", 0.6635, 0.9469, 0.3786], ["O", 0.5587, 0.3012, 0.8975], ["N", 0.9147, 0.6103, 0.473], ["O", 0.439, 0.9754, 0.3276], ["Si", 0.527, 0.2375, 0.5316], ["Si", 0.0969, 0.5589, 0.9112], ["O", 0.1787, 0.356, 0.0745], ["O", 0.9324, 0.6669, 0.1233], ["O", 0.1946, 0.3163, 0.3995], ["O", 0.5901, 0.2462, 0.105], ["O", 0.1226, 0.559, 0.0648], ["Ta", 0.5367, 0.9564, 0.8854], ["O", 0.793, 0.223, 0.3616], ["Si", 0.4521, 0.2377, 0.1376], ["O", 0.5107, 0.9695, 0.5377], ["Si", 0.3774, 0.2225, 0.664], ["O", 0.584, 0.4515, 0.0613], ["O", 0.7894, 0.4281, 0.4113], ["Ta", 0.808, 0.9245, 0.7517], ["O", 0.0522, 0.6438, 0.6534], ["O", 0.9982, 0.4807, 0.8732], ["O", 0.4128, 0.1217, 0.1823], ["O", 0.1628, 0.0448, 0.7966], ["O", 0.8939, 0.7871, 0.7473], ["Si", 0.1566, 0.7947, 0.8879], ["O", 0.0249, 0.9471, 0.1595], ["O", 0.2614, 0.1532, 0.6385], ["Si", 0.6048, 0.7696, 0.0768], ["O", 0.3275, 0.5069, 0.1613], ["Si", 0.0737, 0.0154, 0.8949], ["O", 0.2606, 0.1067, 0.356], ["O", 0.5512, 0.1431, 0.4322], ["O", 0.5304, 0.8429, 0.9919], ["O", 0.4227, 0.3288, 0.2368], ["O", 0.8228, 0.5293, 0.9733], ["Si", 0.7111, 0.8416, 0.3033], ["Si", 0.4967, 0.5778, 0.7515], ["Si", 0.1974, 0.4472, 0.3883], ["Si", 0.1484, 0.0877, 0.6712], ["O", 0.2228, 0.5369, 0.8598], ["Si", 0.0145, 0.7695, 0.6806], ["O", 0.8117, 0.0618, 0.6832], ["N", 0.6658, 0.5867, 0.5388], ["O", 0.7559, 0.4475, 0.6734], ["O", 0.2882, 0.7418, 0.8952], ["O", 0.3623, 0.2653, 0.7937], ["O", 0.6992, 0.9572, 0.8647], ["Ta", 0.7729, 0.5862, 0.4114], ["Si", 0.0242, 0.948, 0.5044], ["O", 0.5334, 0.5185, 0.2682], ["O", 0.0259, 0.1572, 0.671], ["Si", 0.8782, 0.4063, 0.9265], ["O", 0.1219, 0.818, 0.7594], ["O", 0.7645, 0.3363, 0.9792]]}, "run_times": ["r²SCAN and HSE06 on the channel's crystal in our DFT code (8 atoms): 8 s on 16 vCPUs (Intel Xeon).", "melt, quench and vibrations of the glass with PET-MAD, 6 runs (115 atoms): 2,370 to 4,252 s each on 4 vCPUs (AMD EPYC).", "r²SCAN relaxation of the glass in our DFT code, 6 runs (115 atoms): 132 to 365 s each on 16 vCPUs (AMD EPYC, Intel Xeon).", "levels of the glass in our DFT code, once with HSE06 and twice with dielectric-dependent PBE0, 6 runs (115 atoms): 312 to 806 s each on 16 vCPUs (AMD EPYC, Intel Xeon).", "melt and quench of the insulator on the channel with PET-MAD, 10 runs (289 atoms): 1,207 to 1,641 s each on 16 vCPUs (AMD EPYC, Intel Xeon).", "r²SCAN relaxation of the stack in our DFT code, 10 runs (385 atoms): 187 to 499 s each on 16 vCPUs (AMD EPYC, Intel Xeon)."]}